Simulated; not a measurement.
{"formula": "V2C", "space_group": "P-3m1", "property": "Bader charges", "method": {"name": "r²SCAN, with Bader's analysis of the density", "program": "our DFT code", "known_error": "In our tests on over 100 crystals, our DFT code's and VASP's mean charges of an element differed by 0.01 e in the median, and by about 0.3 e at most, in perchlorates, where our DFT code's match a calculation with all the electrons."}, "notes": ["A Bader charge is not an oxidation state: in a salt it's usually smaller, and in an alloy it also counts how the atoms share the space.", "Our own script averages the atoms' charges, and gives any maximum of the density on a bond between two like atoms of a non-metal or metalloid to those atoms.", "Electrons between the atoms, as in an electride, count as an atom's unless the density has a maximum there.", "The remaining notes are on the crystal's structure and ground state.", "A real form can lie above another if it is made at high pressure or temperature. DFT can also misrank two forms, as r²SCAN puts rutile above anatase, and hcp Co above bcc."], "caution": "The crystal's structure or ground state is in some doubt; see the notes after the results.", "structure": {"cell": {"a": 2.877, "c": 4.502}, "sites": [["V", "2d", "1/3", "2/3", 0.2543], ["C", "1a", 0, 0, 0]], "relaxed_in": "r²SCAN", "starting_structure": "a calculated one from the Materials Project"}, "values": {"mean_charges_e": {"V": 0.88, "C": -1.76}, "mean_basin_volumes_Å3": {"V": 10.9, "C": 10.4}}, "ground_state": {"method": "r²SCAN", "program": "our DFT code", "energy_above_hull_meV_per_atom": 12, "magnetic_order": "none"}, "notes_on_the_results": {"notes": ["The remaining notes are on the crystal's structure and ground state.", "The crystal lies 12 meV per atom above another structure of this formula, one built by analogy with a form of Nb₂C, in space group Pnma."]}, "run_times": {"this_property": ["Our DFT code, r²SCAN single point with Bader charges (3 atoms, 7,935 k-points): 14 s on 4 vCPUs (AMD EPYC)."]}}